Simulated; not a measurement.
{"formula": "TiPd4Zn2In", "space_group": "P4/mmm", "property": "relaxed structure and formation energy", "method": {"name": "r²SCAN", "program": "dft", "known_error": "On alloys and other crystals with few anions or none in our tests, it missed measured formation enthalpies by 0.05 eV per atom and volumes by 1.5% on average. Its competing phases and elements may have used any of our builds. Put on one zero, their energies agreed within 0.13 meV per atom in nine of ten, but about one magnetic run in fifty ended in another state."}, "notes": ["The hull is built from a list of measured and predicted phases of these elements, in the same method. Most of those were relaxed by a learned potential and then loosely by DFT, which in a few left the potential's cell as it was.", "In our tests the cohesive energies of 22 transition metals missed by 0.4 eV per atom on average, and a compound carries its elements' errors in proportion.", "The states at the Fermi level are averaged over about 0.1 eV.", "A label such as Zn1 counts that element's sites, in the structure's order.", "Our list of phases has no other structure of this formula, so none was compared."], "structure": {"cell": {"a": 4.53, "c": 5.938}, "sites": [["Ti", "1a", 0, 0, 0], ["Pd", "4i", 0, 0.5, 0.2452], ["Zn", "1b", 0, 0, 0.5], ["Zn", "1c", 0.5, 0.5, 0], ["In", "1d", 0.5, 0.5, 0.5]], "relaxed_in": "r²SCAN", "before_relaxation": {"source": "a calculated one from the Open Quantum Materials Database", "space_group": "P4/mmm", "cell": {"a": 4.562, "c": 6.026}, "sites": [["Ti", "1a", 0, 0, 0], ["Pd", "4i", 0, 0.5, 0.2434], ["Zn", "1b", 0, 0, 0.5], ["Zn", "1c", 0.5, 0.5, 0], ["In", "1d", 0.5, 0.5, 0.5]]}}, "values": {"formation_energy_eV_per_atom": -0.561, "energy_above_hull_meV_per_atom": 48, "cohesive_energy_eV_per_atom": 3.86, "band_gap_eV": 0.0, "states_at_fermi_level_per_eV_per_atom": 0.51, "unenhanced_sommerfeld_coefficient_mJ_per_K2_per_mol_of_atoms": 1.19, "density_g_per_cm3": 9.8, "volume_Å3_per_atom": 15.23, "magnetic_order": "none", "dimensions_of_bonding": 3, "is_polar": false, "nearest_neighbours_Å": {"Pd–Zn": 2.69, "Ti–Pd": 2.69, "Pd–In": 2.72}, "neighbours": {"Ti": "8 Pd at 2.69 Å and 2 Zn at 2.97 Å", "Pd": "2 Ti at 2.69 Å, 4 Zn (2 at 2.69 and 2 at 2.72 Å), 2 In at 2.72 Å and 2 Pd at 2.91 and 3.03 Å", "Zn1": "8 Pd at 2.72 Å, 2 Ti at 2.97 Å and 4 In at 3.20 Å", "Zn2": "8 Pd at 2.69 Å and 2 In at 2.97 Å", "In": "8 Pd at 2.72 Å and 6 Zn (2 at 2.97 and 4 at 3.20 Å)"}, "lowest_mixture_of_other_formulas": [{"formula": "TiPd2Zn", "space_group": "I4/mmm", "share_of_atoms": 0.5, "formation_energy_eV_per_atom": -0.634, "structure_is_from": "Alexandria"}, {"formula": "PdZn", "space_group": "P4/mmm", "share_of_atoms": 0.25, "formation_energy_eV_per_atom": -0.596, "structure_is_from": "the Materials Project"}, {"formula": "Pd13In9", "space_group": "P-3m1", "share_of_atoms": 0.131, "formation_energy_eV_per_atom": -0.588, "structure_is_by_analogy": true}, {"formula": "Pd2In3", "space_group": "P-3m1", "share_of_atoms": 0.119, "formation_energy_eV_per_atom": -0.556, "structure_is_from": "the Materials Project"}], "energy_above_that_mixture_meV_per_atom": 48}, "notes_on_the_results": {"notes": ["DFT reaches this structure both by itself and after a learned potential has taken the relaxation's first steps. No distortion of lower symmetry was looked for, except any that an order of spins or orbitals brings, so the crystal may be unstable against one.", "The formation energy is relative to ω-Ti (lower in r²SCAN than its usual form), fcc Pd (ferromagnetic in r²SCAN, unlike the real metal; the moments lower that metal by about 10 meV per Pd atom), hcp Zn and tetragonal In.", "No lower state came from starting with parallel or opposed spins."]}, "run_times": {"relaxation_and_ground_state": ["The learned potential PET-MAD, first guess at the structure, which DFT may not use (8 atoms): 13 s on 4 vCPUs (AMD EPYC).", "r²SCAN single point, 10 runs: from 8 s (8 atoms, 256 k-points, light settings) to 29 s (16 atoms, 128 k-points, spin-polarised, light settings) on 4 vCPUs (AMD EPYC), summing to 2.7 min.", "r²SCAN single point (16 atoms, 128 k-points, spin-polarised, light settings): 14 s on 16 vCPUs (AMD EPYC).", "r²SCAN relaxation, 4 runs (8 atoms): from 19 s (288 k-points, 5 steps) to 27 s (294 k-points, 10 steps) on 4 vCPUs (AMD EPYC), summing to 87 s.", "r²SCAN relaxation, 3 runs (8 atoms, 5 steps): from 10 s (720 k-points) to 12 s (288 k-points, spin-polarised) on 16 vCPUs (AMD EPYC), summing to 33 s.", "r²SCAN single point with band energies (8 atoms, 360 k-points, bands at 165 k-points): 18 s on 4 vCPUs (AMD EPYC).", "Together these used 31 vCPU-minutes."]}}